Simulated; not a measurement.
{"formula": "ScZr3Sn2", "space_group": "P-4m2", "property": "Mössbauer parameters", "of": {"nucleus": "119Sn"}, "method": {"name": "r²SCAN", "program": "dft", "known_error": "In our tests its isomer shifts missed 27 measured ones by 0.12 mm/s on average, and its splittings were typically a quarter off, and too large for tin(II)."}, "notes": ["The parameters are for atoms at rest. Velocities are for the γ ray of 23.87 keV. The splitting has the sign of eQVzz, for the excited level's tabulated quadrupole moment Q of −132 mb (Stone, IAEA, INDC(NDS)-0833, 2021).", "The hyperfine field rests on the calculated magnetic order, leaves out its orbital and dipolar parts, and isn't given as a value. At Sb in Pd₂MnSb it was 15% too large (Phys. Rev. C 13, OSTI 7362589).", "The isomer shift is against CaSnO₃ or SnO₂, from the density at the nucleus by a straight line that is fitted to the measured shifts of 27 sites. How well it ranks similar crystals hasn't been tested.", "Spin–orbit coupling is left out, which can move the gradients at and beside Sn. In our tests it moved some heavy elements' by next to nothing, and Bi's in Bi₂Se₃ by over half.", "The gradients are those of the magnetic state, whose order, uneven filling of the orbitals or slight distortion can give a site a gradient or an asymmetry that the structure's symmetry forbids.", "The remaining notes are on the crystal's structure and ground state.", "r²SCAN can give a metal moments that are too large, or that the real one lacks, and can choose the wrong order."], "structure": {"cell": {"a": 4.175, "c": 7.967}, "sites": [["Sc", "1a", 0, 0, 0], ["Zr", "1b", 0.5, 0.5, 0], ["Zr", "2g", 0, 0.5, 0.3517], ["Sn", "2g", 0, 0.5, 0.7229]], "relaxed_in": "r²SCAN", "starting_structure": "a calculated one from the Alexandria database"}, "values": {"sites": {"Sn": {"isomer_shift_mm_per_s": 1.66, "quadrupole_splitting_mm_per_s": 0.29, "Vzz_1e21_V_per_m2": -3.43, "asymmetry": 0.15, "Vzz_axis": "along c (towards a neighbouring Zr)", "contact_hyperfine_field_T": null}}}, "ground_state": {"method": "r²SCAN", "program": "dft", "energy_above_hull_meV_per_atom": 69, "magnetic_order": "antiferromagnetic"}, "notes_on_the_results": {"notes": ["At Sn the calculation gives a contact hyperfine field of zero.", "By Löwdin's projections, Sn's valence shell holds 1.35 s and 3.32 p electrons, of which the p orbital along the axis of Vzz holds 1.16 electrons, and the two across it 1.08 each on average. These counts move charge from anions to cations, so they compare only between sites with like neighbours, and to about 0.03 electron. In our tests an imbalance of under 0.2 electron followed the gradient poorly. In a few test crystals an s electron was worth about +3.6 mm/s of shift, and a p electron −0.4."]}, "run_times": {"this_property": ["r²SCAN single point with electric field gradients, 2 runs (24 atoms, spin-polarised): 74 s (180 k-points) and 5.6 min (320 k-points) on 16 vCPUs.", "r²SCAN single point (24 atoms, 200 k-points, spin-polarised): 79 s on 16 vCPUs (AMD EPYC).", "Together these used 2.2 vCPU-hours."]}}